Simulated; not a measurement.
{"step": "Mo(C6H6)(NH3)* → Mo(NH3)* + C6H6*", "abbreviations": {"C6H6": "benzene, C6H6"}, "face": "β-Mo₂N(001)", "about": "Part of a network of reactions for the thermal atomic layer deposition of Mo2N on itself. The slab was cut from the crystal at rev-vdW-DF2's lattice (a = 4.244, c = 7.987 Å), and is 10.3 Å thick, with its lowest 67% of atoms held and Mo and N outermost. In rev-vdW-DF2 it had the lowest surface energy of 12 endings with the film's own formula, of 8 low-index faces that aren't polar, each in its smallest cell. In rev-vdW-DF2's tests of this slab with Cl, CO and an adatom, a finer k-mesh than the energies' moved an energy of adsorption by up to 0.03 eV (1.3%), a wider cell (where the site was the same) by 0.01 eV (0.4%), and more held layers by 0.01 eV (0.6%), where the percentages are of those energies' mean size. In rev-vdW-DF2 3.5% of the bulk crystal's phonon modes are imaginary, down to 125i cm⁻¹, so it may distort, though this slab didn't. By that functional's static energies this ending would take up more N wherever the film is stable, so a lone fragment here binds to a face that would probably be partly covered. Vibrations are taken on a rigid slab, so by the reduced mass the stretch of a bond to one of its N, other than H's, can be a quarter or more too low. The film is taken to be this form of the crystal, though it may grow in another, or be amorphous.", "method": "Plane-wave PAW DFT in our DFT code. rev-vdW-DF2 made the structures and vibrations, from starts that learned potentials proposed, and r²SCAN+rVV10, optB88-vdW and RPBE are single points on those structures. optB88-vdW is close kin to rev-vdW-DF2, so their agreement shows little, and RPBE has no dispersion, so it binds large fragments too weakly. A star marks what is adsorbed. Each fragment is alone in its cell on a clean face, where a film that grows is crowded and rough. Energies are electronic, with no zero-point energy unless they say so. The slab is Mo72N36, with its lowest 72 atoms held, in a cell of 1.08 nm² by 27.5 Å, with a dipole correction. Its k-mesh is 2×2 shifted for structures and 3×3 shifted for energies, which are extrapolated from a Gaussian smearing of 0.2 eV. Each energy had a search for lower electronic states. rev-vdW-DF2's also tested for a magnet, and the other methods have spin only where it found one. Wavenumbers are with the slab held still, so by the reduced mass the stretch of a bond to one of its atoms is too low, by up to about half where that atom is much the lighter. Reactants and products are each at their lowest found, and apart, from runs that aren't among those timed here. Atoms count as bonded within 1.22 times the sum of their covalent radii plus 0.1 Å, and hollows of different stacking aren't told apart.", "search": "The learned potential PET-MAD began 32 scans, and refined the lowest, which it also tried at 24 other places. Another learned potential climbed from 32 copies of the lowest tops. DFT tried 3 of the lowest paths, and a lower one may exist. Moves between sites and conformers are taken to be faster than the step. One calculator jumped between all these structures, which is the likely cause of any warning on its trajectory's energy.", "known_errors": ["Against 15 barriers of small molecules on Ru, Rh, Ir and NiAl, derived from measurements (three are those of functionals that match molecular beams, one of them RPBE), the mean absolute error was 0.41 eV (46% of the mean size) in rev-vdW-DF2, 0.50 (55%) in r²SCAN+rVV10, 0.35 (39%) in optB88-vdW and 0.16 (18%) in RPBE. On average rev-vdW-DF2 put the 7 from the gas 0.56 eV (77%) too low, the 5 splittings on the surface 0.29 eV (31%) too low and the 3 recombinations 0.28 eV (22%) too high. In rev-vdW-DF2, 29 differences between them of over 0.2 eV (0.87 on average) were 58% off, and 86% had the right sign. So rev-vdW-DF2 missed our pass mark (0.2 eV and 25%, with differences under 50% off and 85% right in sign). RPBE met it. Trends between faces are barely tested. No measured case had a halogen, a precursor or a large ligand, or was on Mo or a silicide.", "In all 26 whole reactions that were checked against tabulated enthalpies (of metal halides, carbonyls and RuO₄), all four methods put the way from the gaseous precursor to the film too far uphill, by a mean 1.6 to 1.9 eV a molecule (47% to 57% of the mean size). Their spread doesn't show this error, and how it's shared among the steps is unknown.", "A random 162 steps were searched again on PET-MAD alone, about three times as hard and from another seed. In rev-vdW-DF2 its top was over 0.1 eV lower (about 14% of a typical barrier) in 24, and that much higher in 11. Only 10 of the lower ones were converged saddles that lead to the products, and those were at most 0.5 eV lower.", "As a test of the program alone, VASP made r²SCAN+rVV10 single points on the same structures for 1099 steps of smaller fragments without spin. Its barriers differed from our DFT code's by a mean 0.004 eV (0.6% of their mean size), and by at most 0.03."], "outcome": "The top is a saddle that was converged on DFT's forces, with a negative curvature along its mode. DFT relaxations from its two sides gave the structures before and after it. Those could stop at 0.05 eV/Å, so either may be a shelf and no true minimum.", "top_above_the_reactants_eV": {"rev-vdW-DF2": 0.77, "r²SCAN+rVV10": 0.89, "optB88-vdW": 0.68, "RPBE": 0.58, "range": "0.31 eV, 42% of their mean size (0.21 eV without RPBE)"}, "reaction_energy_eV": {"rev-vdW-DF2": -0.38, "r²SCAN+rVV10": -0.33, "optB88-vdW": -0.42, "RPBE": -0.57, "range": "0.24 eV, 56% of their mean size (0.09 eV without RPBE)", "signs": "agree"}, "rates": {"about": "By transition-state theory, at kT/h over the highest in free energy of the top and the two sides, with no tunnelling, diffusion or count of equivalent paths. Where two fragments meet, a constant is per site, and is to be multiplied by both coverages. The adsorbate's atoms vibrate harmonically on a rigid slab, with imaginary modes and those under 50 cm⁻¹ raised to that, which understates the entropy of what is loosely bound.", "°C": [200, 300, 400], "forward": {"rev-vdW-DF2_zero_point_change_to_the_top_eV": 0.03, "rev-vdW-DF2_prefactor_over_the_top_at_300_°C_per_s": "3.2e+13", "log10_rate_constant_per_s": {"rev-vdW-DF2": [5.0, 6.5, 7.6], "r²SCAN+rVV10": [3.7, 5.4, 6.7], "optB88-vdW": [5.9, 7.3, 8.2], "RPBE": [7.0, 8.2, 9.0], "range": [3.3, 2.8, 2.3], "range_without_RPBE": [2.2, 1.9, 1.5]}}, "backward": {"rev-vdW-DF2_zero_point_change_to_the_top_eV": -0.01, "rev-vdW-DF2_prefactor_over_the_top_at_300_°C_per_s": "2.3e+12", "log10_rate_constant_per_s": {"rev-vdW-DF2": [0.2, 2.4, 3.9], "r²SCAN+rVV10": [-0.6, 1.7, 3.3], "optB88-vdW": [0.7, 2.8, 4.2], "RPBE": [0.2, 2.3, 3.8], "range": [1.3, 1.1, 0.9], "range_without_RPBE": [1.3, 1.1, 0.9]}}}, "in_rev-vdW-DF2": {"apart": {"Mo(C6H6)(NH3)*": "Mo to 4 Mo; C to 1 Mo (×6)", "Mo(NH3)*": "Mo to 5 Mo", "C6H6*": "C to 1 Mo (×6)"}, "along_the_path": {"before": {"eV_against_the_top_on_the_structures_mesh": -0.73, "parting_Mo1–C10_Å": 2.27, "bonded": "Mo to 4 Mo; C to 1 Mo (×6)"}, "top": {"eV_against_the_top_on_the_structures_mesh": 0.0, "parting_Mo1–C10_Å": 3.21, "bonded": "Mo to 5 Mo; C to 1 Mo (×4)"}, "after": {"eV_against_the_top_on_the_structures_mesh": -0.41, "parting_Mo1–C10_Å": 4.22, "bonded": "Mo to 5 Mo; C to 2 Mo (×2); H to 1 Mo (×2); C to 1 Mo (×2)"}}, "at_the_top": {"bonds_to_the_slab_Å": {"Mo1–Mo(s)": [2.48, 2.52, 2.57, 2.67, 3.29], "C2–Mo(s)": [2.37], "C4–Mo(s)": [2.33], "C6–Mo(s)": [2.4], "C12–Mo(s)": [2.44]}, "own_bonds_Å": {"C2–C4": 1.45, "C4–C6": 1.44, "C6–C8": 1.45, "C8–C10": 1.39, "C2–C12": 1.43, "C10–C12": 1.45, "Mo1–N14": 2.27}, "bader_charge_e": -0.49, "bader_charges_e": {"Mo1": 0.18, "C2": -0.16, "C4": -0.17, "C6": -0.16, "C8": -0.06, "C10": -0.07, "C12": -0.14, "N14": -1.08}, "work_function_eV": {"clean": 4.15, "with_it": 2.86}, "d_band_centre_of_the_bonded_atoms_when_clean_eV": -0.32, "largest_move_of_a_slab_atom_Å": 0.26, "wavenumbers_cm-1": "18i 50 81 87 112 119 131 146 162 194 260 279 354 391 431 498 547 557 565 611 636 725 736 792 804 845 883 944 959 977 1097 1104 1129 1160 1286 1340 1372 1379 1409 1480 1581 1594 2945 2967 3041 3054 3071 3073 3310 3410 3426", "structure_Å": "Mo1 0.00 0.00 1.22; C2 -0.71 5.25 1.87; H3 -1.24 6.19 2.02; C4 0.74 5.29 1.88; H5 1.22 6.26 2.10; C6 1.48 4.09 2.15; H7 2.52 4.17 2.46; C8 0.75 2.90 2.54; H9 1.34 2.07 2.96; C10 -0.63 2.87 2.53; H11 -1.19 2.02 2.94; C12 -1.39 4.02 2.11; H13 -2.45 4.05 2.36; N14 -0.10 -0.42 3.45; H15 -1.01 -0.84 3.64; H16 0.02 0.39 4.08; H17 0.62 -1.11 3.69; Mo(s) 0.08 0.03 -2.06; Mo(s) 1.57 1.53 -0.29; Mo(s) -1.41 -1.46 -0.20; Mo(s) 1.51 -1.41 -0.23; Mo(s) -1.50 1.49 -0.24; Mo(s) -1.39 4.52 -0.28; Mo(s) 1.55 4.59 -0.20"}}, "doubts": ["Some of these results are doubtful; see the notes after them."], "notes_on_the_results": {"doubts": ["Mo(C6H6)(NH3)* has a ring that lies on the slab, and holds its Mo by only one carbon, so it's well on the way to splitting."]}, "run_times": ["a search for a fragment's poses with the learned potential PET-MAD (125 atoms): 1,152 s on 16 vCPUs (Intel Xeon).", "a search for a step's saddles with the learned potential PET-MAD (125 atoms): 2,184 s on 16 vCPUs (AMD EPYC).", "rev-vdW-DF2 search for a saddle and its ends in our DFT code, with the learned potential PET-MAD choosing the steps, 2 runs (125 atoms): 1,383 to 1,574 s each on 16 vCPUs (AMD EPYC, Intel Xeon).", "rev-vdW-DF2 relaxation of a slab in our DFT code (108 atoms): 56 s on 16 vCPUs (AMD EPYC).", "rev-vdW-DF2 single point on a slab in our DFT code, with a search for lower electronic states, 3 runs (108 to 125 atoms): 31 to 1,487 s each on 16 vCPUs (AMD EPYC, Intel Xeon).", "r²SCAN+rVV10 single point on a slab in our DFT code, with a search for lower electronic states, 2 runs (108 to 125 atoms): 227 to 249 s each on 16 vCPUs (AMD EPYC).", "optB88-vdW single point on a slab in our DFT code, with a search for lower electronic states, 2 runs (108 to 125 atoms): 95 to 233 s each on 16 vCPUs (Intel Xeon).", "RPBE single point on a slab in our DFT code, with a search for lower electronic states, 2 runs (108 to 125 atoms): 88 to 122 s each on 16 vCPUs (AMD EPYC, Intel Xeon).", "searches for saddles and their ends with a learned potential, and not DFT (125 atoms): 26 s on one shared H100.", "rev-vdW-DF2 force constants of an adsorbate by finite differences in our DFT code, 3 runs (125 atoms): 763 to 1,398 s each on 16 vCPUs (AMD EPYC, Intel Xeon)."]}